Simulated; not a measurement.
{"material": "Rh(001) on KBr(110) (rock salt structure)", "family": "metal films on oxides and halides", "design": {"metal": "Rh(001)", "substrate": "KBr(110)"}, "interface": "Rh(001) on KBr(110) (rock salt structure)", "metal_structure": "fcc", "model": "A clean film on a clean face, at 0 K. It is strained to a common cell with at least six of its atoms to a layer, and never to a smaller one or a multiple of that, even where the two lattices match, so it usually meets the face at many different sites. The work of adhesion is the work to part them, or twice the metal's surface energy if that is less. The contact angle follows from it by the Young–Dupré equation.", "method": "r²SCAN+rVV10 with PAW at 450 eV, in the DFT code. The learned potential PET-MAD searched for the face's reconstruction and the film's placing, and DFT relaxed the lowest that it found, with the ceramic's lower half held and the film's outer layers rigid. There is no dipole correction. Each material's crystal and surface energy, and an insulator's band edges, were calculated once beforehand, and aren't among this design's timed runs.", "check_against_measurements": {"summary": "The work of adhesion was compared with published wetting, mostly read at second hand (Harding 1970, Ogino 1973, Li 1992, Gladkikh 2015, and others). Nearly all is of liquid drops, whose works were divided by 0.78, the median ratio of the liquids' measured tensions to the calculated surface energies. On 46 pairs, changes were 0.73 J/m² off, against 0.84 for predicting none, but changes of substrate alone were no better than predicting none, and Fe, Co and Ni on silica came out about 1 J/m² too low. So the least change is supported only for a change of metal. A single contact angle, fitted to all pairs, does better, at 0.60. Pairs that reacted in the laboratory were left out, though some are allowed here, such as Ti on MgO. The angle was not scored, and the height and the barrier are unchecked. Three pairs that were found later, on Y₂O₃ and BaTiO₃, were missed by 0.4 to 0.6 J/m², and leave those figures nearly as they are. Only 16 of the listed crystals were compared, so the rest are unchecked, as are films of Sb, Bi and compounds.", "properties": {"work of adhesion": {"bar": "missed, with an error in a change of 0.73 J/m² where at most 0.45 was allowed, and 73% of signs right where 80% were needed", "least_change_taken_as_resolved": "0.8 J/m²"}}, "failed": {"a work of adhesion's change between two substrates": "an error in a change of 0.68 J/m², against a bar of 0.45 and 0.60 for predicting no change"}}, "work_of_adhesion_J_per_m2": 0.72, "work_to_part_J_per_m2": 0.72, "work_to_part_before_sides_relax_J_per_m2": 0.77, "work_to_part_by_PET_MAD_J_per_m2": 0.37, "given_back_as_sides_relax_J_per_m2": {"film": 0.03, "ceramic": 0.02}, "contact_angle_degrees": 140, "metal_surface_energy_J_per_m2": 3.08, "ceramic_surface_energy_mean_of_both_faces_J_per_m2": 0.32, "first_layer_above_highest_ceramic_atom_angstrom": 2.5, "first_layer_to_nearest_ceramic_atom": {"Rh–Br": {"least_angstrom": 2.59, "mean_angstrom": 3.44, "film_atoms": 17, "film_atoms_near_the_least": 4, "near_means_within_angstrom": 0.35}, "Rh–K": {"least_angstrom": 3.01, "mean_angstrom": 3.69, "film_atoms": 17, "film_atoms_near_the_least": 5, "near_means_within_angstrom": 0.35}}, "in_the_top_angstrom_of_a_cell_of_the_bare_face": "1 Br and 1 K", "area_angstrom2": 120.9, "film_principal_strains": [0.0377, -0.0452], "angle_as_laid_between_film_shortest_in_plane_bond_and_face_shortest_repeat_degrees": 35.3, "k_mesh": [3, 2, 1], "electron_barrier_with_HSE06_edges_eV": 2.24, "ceramic_HSE06_gap_on_its_mesh_eV": 5.69, "barrier_range_over_the_middle_atoms_eV": 0.68, "barrier_definition": "The bulk's HSE06 conduction edge, lined up on the electrostatic potential at the slab's middle atoms, less the slab's r²SCAN+rVV10 Fermi level. The range is the span of those atoms' line-ups. That span is between single sites of a thin, relaxed slab, and isn't the mean's error. In 173 test designs the innermost atoms alone moved the mean by at most about 0.25 eV.", "bulk_HSE06_and_r2SCAN_edges_seconds_on_16_CPUs": 6, "crystals": ["KBr is indexed in Fm-3m, with a = 6.537 Å, as DFT relaxed it. It started from the Crystallography Open Database's entry 9008650, which PET-MAD relaxed first."], "structure_relaxed_by_PET_MAD": {"cell_angstrom": [[-9.244, 0.0, 0.0], [-4.622, -13.073, 0.0], [0.0, 0.0, 26.418]], "elements": ["Br", "Br", "Br", "Br", "K", "K", "K", "K", "Br", "Br", "Br", "Br", "K", "K", "K", "K", "Br", "Br", "Br", "Br", "K", "K", "K", "K", "Br", "Br", "Br", "Br", "K", "K", "K", "K", "Rh", "Rh", "Rh", "Rh", "Rh", "Rh", "Rh", "Rh", "Rh", "Rh", "Rh", "Rh", "Rh", "Rh", "Rh", "Rh", "Rh", "Rh", "Rh", "Rh", "Rh", "Rh", "Rh", "Rh", "Rh", "Rh", "Rh", "Rh", "Rh", "Rh", "Rh", "Rh", "Rh", "Rh", "Rh", "Rh", "Rh", "Rh", "Rh", "Rh", "Rh", "Rh", "Rh", "Rh", "Rh", "Rh", "Rh", "Rh", "Rh", "Rh", "Rh", "Rh", "Rh", "Rh", "Rh", "Rh", "Rh", "Rh", "Rh", "Rh", "Rh", "Rh", "Rh", "Rh", "Rh", "Rh", "Rh", "Rh"], "positions_angstrom": [[-9.24, -3.27, 5.5], [-4.618, -3.27, 5.5], [-9.24, -9.807, 5.5], [-4.618, -9.807, 5.5], [-9.247, -6.542, 5.529], [-4.625, -6.542, 5.529], [-4.625, -0.005, 5.529], [-0.003, -0.005, 5.529], [-6.933, -6.537, 7.754], [-2.311, -6.537, 7.754], [-2.311, 0.0, 7.754], [-6.933, 0.0, 7.754], [-6.933, -3.268, 7.754], [-2.311, -3.268, 7.754], [-6.933, -9.805, 7.754], [-11.555, -9.805, 7.754], [-9.248, -3.251, 10.1], [-4.627, -3.28, 10.096], [-9.231, -9.802, 10.071], [-4.604, -9.805, 10.113], [-9.273, -6.532, 10.137], [-4.661, -6.547, 10.189], [-4.616, -0.003, 10.129], [0.03, 0.008, 10.208], [-7.127, -6.574, 12.666], [-2.317, -6.525, 12.618], [-2.374, -0.018, 12.59], [-6.785, 0.05, 12.719], [-6.932, -3.294, 12.333], [-2.316, -3.282, 12.362], [-6.936, -9.85, 12.34], [-11.481, -9.788, 12.339], [-17.13, -6.959, 15.164], [-10.062, -8.506, 15.254], [-13.603, -7.728, 15.255], [-12.263, -9.99, 15.308], [-10.872, -12.264, 15.172], [-15.75, -9.256, 15.32], [-14.387, -11.518, 15.261], [-13.067, -13.884, 15.235], [-11.693, -16.159, 15.335], [-17.933, -10.746, 15.256], [-16.58, -13.084, 15.143], [-15.211, -15.424, 15.288], [-13.841, -17.664, 15.256], [-18.766, -14.659, 15.249], [-17.415, -16.904, 15.288], [-11.415, -6.116, 15.151], [-14.934, -5.356, 15.243], [-7.478, -5.025, 17.119], [-9.645, -6.554, 17.054], [-13.178, -5.797, 17.091], [-11.823, -8.083, 17.109], [-10.467, -10.426, 17.098], [-15.363, -7.308, 17.104], [-14.005, -9.629, 17.147], [-12.641, -11.95, 17.111], [-11.28, -14.232, 17.115], [-17.549, -8.846, 17.111], [-16.18, -11.177, 17.108], [-14.823, -13.467, 17.087], [-13.47, -15.775, 17.14], [-18.342, -12.712, 17.056], [-16.999, -15.0, 17.105], [-15.632, -17.342, 17.101], [-19.165, -16.561, 17.136], [-17.13, -6.937, 19.024], [-10.061, -8.475, 19.024], [-13.596, -7.706, 19.024], [-12.236, -10.013, 19.024], [-10.877, -12.32, 19.024], [-15.771, -9.244, 19.024], [-14.411, -11.551, 19.024], [-13.052, -13.858, 19.024], [-11.692, -16.165, 19.024], [-17.946, -10.782, 19.024], [-16.586, -13.089, 19.024], [-15.227, -15.396, 19.024], [-13.867, -17.703, 19.024], [-18.761, -14.627, 19.024], [-17.402, -16.934, 19.024], [-11.42, -6.168, 19.024], [-14.955, -5.399, 19.024], [-7.478, -5.014, 20.918], [-9.653, -6.552, 20.918], [-13.188, -5.783, 20.918], [-11.828, -8.09, 20.918], [-10.469, -10.397, 20.918], [-15.363, -7.321, 20.918], [-14.003, -9.628, 20.918], [-12.644, -11.935, 20.918], [-11.284, -14.242, 20.918], [-17.538, -8.859, 20.918], [-16.178, -11.166, 20.918], [-14.819, -13.473, 20.918], [-13.46, -15.78, 20.918], [-18.354, -12.704, 20.918], [-16.994, -15.011, 20.918], [-15.635, -17.318, 20.918], [-19.169, -16.549, 20.918]]}, "structure_relaxed_by_DFT": {"cell_angstrom": [[-9.244, 0.0, 0.0], [-4.622, -13.073, 0.0], [0.0, 0.0, 26.418]], "elements": ["Br", "Br", "Br", "Br", "K", "K", "K", "K", "Br", "Br", "Br", "Br", "K", "K", "K", "K", "Br", "Br", "Br", "Br", "K", "K", "K", "K", "Br", "Br", "Br", "Br", "K", "K", "K", "K", "Rh", "Rh", "Rh", "Rh", "Rh", "Rh", "Rh", "Rh", "Rh", "Rh", "Rh", "Rh", "Rh", "Rh", "Rh", "Rh", "Rh", "Rh", "Rh", "Rh", "Rh", "Rh", "Rh", "Rh", "Rh", "Rh", "Rh", "Rh", "Rh", "Rh", "Rh", "Rh", "Rh", "Rh", "Rh", "Rh", "Rh", "Rh", "Rh", "Rh", "Rh", "Rh", "Rh", "Rh", "Rh", "Rh", "Rh", "Rh", "Rh", "Rh", "Rh", "Rh", "Rh", "Rh", "Rh", "Rh", "Rh", "Rh", "Rh", "Rh", "Rh", "Rh", "Rh", "Rh", "Rh", "Rh", "Rh", "Rh"], "positions_angstrom": [[-9.24, -3.27, 5.5], [-4.618, -3.27, 5.5], [-9.24, -9.807, 5.5], [-4.618, -9.807, 5.5], [-9.247, -6.542, 5.529], [-4.625, -6.542, 5.529], [-4.625, -0.005, 5.529], [-0.003, -0.005, 5.529], [-6.933, -6.537, 7.754], [-2.311, -6.537, 7.754], [-2.311, 0.0, 7.754], [-6.933, 0.0, 7.754], [-6.933, -3.268, 7.754], [-2.311, -3.268, 7.754], [-6.933, -9.805, 7.754], [-11.555, -9.805, 7.754], [-9.238, -3.245, 10.097], [-4.624, -3.277, 10.093], [-9.239, -9.799, 10.07], [-4.612, -9.8, 10.119], [-9.262, -6.522, 10.165], [-4.656, -6.541, 10.212], [-4.653, -0.002, 10.16], [-0.008, 0.016, 10.219], [-7.065, -6.534, 12.694], [-2.318, -6.509, 12.571], [-2.411, -0.01, 12.55], [-6.934, 0.038, 12.725], [-6.924, -3.266, 12.308], [-2.307, -3.273, 12.334], [-6.964, -9.838, 12.316], [-11.495, -9.774, 12.323], [-17.144, -6.962, 15.143], [-10.06, -8.503, 15.248], [-13.597, -7.729, 15.246], [-12.253, -10.002, 15.296], [-10.851, -12.276, 15.154], [-15.752, -9.252, 15.301], [-14.396, -11.527, 15.251], [-13.065, -13.88, 15.206], [-11.693, -16.165, 15.311], [-17.933, -10.752, 15.248], [-16.585, -13.084, 15.12], [-15.216, -15.411, 15.276], [-13.851, -17.671, 15.248], [-18.761, -14.66, 15.244], [-17.405, -16.915, 15.273], [-11.413, -6.139, 15.127], [-14.932, -5.371, 15.221], [-7.479, -5.028, 17.095], [-9.646, -6.55, 17.052], [-13.176, -5.801, 17.077], [-11.815, -8.085, 17.093], [-10.465, -10.421, 17.089], [-15.36, -7.307, 17.086], [-14.001, -9.63, 17.127], [-12.637, -11.953, 17.091], [-11.274, -14.232, 17.091], [-17.54, -8.845, 17.096], [-16.183, -11.177, 17.093], [-14.817, -13.462, 17.071], [-13.461, -15.772, 17.117], [-18.344, -12.715, 17.056], [-16.99, -15.001, 17.093], [-15.633, -17.337, 17.088], [-19.164, -16.564, 17.113], [-17.127, -6.938, 19.005], [-10.058, -8.476, 19.005], [-13.592, -7.707, 19.005], [-12.233, -10.014, 19.005], [-10.873, -12.321, 19.005], [-15.767, -9.245, 19.005], [-14.408, -11.552, 19.005], [-13.048, -13.859, 19.005], [-11.689, -16.166, 19.005], [-17.942, -10.783, 19.005], [-16.583, -13.09, 19.005], [-15.224, -15.397, 19.005], [-13.864, -17.704, 19.005], [-18.758, -14.628, 19.005], [-17.399, -16.935, 19.005], [-11.417, -6.169, 19.005], [-14.952, -5.4, 19.005], [-7.475, -5.016, 20.899], [-9.65, -6.554, 20.899], [-13.184, -5.784, 20.899], [-11.825, -8.092, 20.899], [-10.465, -10.399, 20.899], [-15.359, -7.322, 20.899], [-14.0, -9.63, 20.899], [-12.64, -11.937, 20.899], [-11.281, -14.244, 20.899], [-17.534, -8.86, 20.899], [-16.175, -11.168, 20.899], [-14.816, -13.475, 20.899], [-13.456, -15.782, 20.899], [-18.35, -12.706, 20.899], [-16.991, -15.013, 20.899], [-15.631, -17.32, 20.899], [-19.166, -16.551, 20.899]]}, "notes_on_the_results": {"warnings": ["The ceramic's top, from which the height is taken, is at its highest Br, and 0.30 Å above the bare face's. Of the atoms in its outer 1 Å, 4 of 4 Br have risen by 0.14 to 0.30 Å. The rest have kept their heights within 0.1 Å.", "The ceramic itself would cleave for less than the work of adhesion, at 0.64 J/m²."]}, "run_times": ["search of a film's placings with PET-MAD (100 atoms): 79 s on 16 vCPUs (AMD EPYC).", "r²SCAN+rVV10 relaxation of a slab, 5 runs (32 to 100 atoms): 21 to 501 s each on 16 vCPUs (AMD EPYC, Intel Xeon).", "r²SCAN+rVV10 levels of a slab (100 atoms): 112 s on 16 vCPUs (Intel Xeon)."]}